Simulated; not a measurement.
{"film": "amorphous In–Ga–Zn oxide (In:Ga:Zn = 2:1:1)", "defect": "an oxygen vacancy", "method": "Plane-wave PAW DFT in VASP 6.6.1, with the potentials In_d, Ga_d_GW, Zn, O and H, at 450 eV, in a periodic amorphous cell of about 72 metal atoms, made self-consistent at the one k-point (¼, ¼, ¼). Each run begins with a rough one in PBEsol, which in a charged cell gives a BRMIX warning, as it starts from neutral atoms. Every run is a single point at a structure that r²SCAN relaxed in our DFT code, in a cell that a learned potential had quenched. A defect's structure is a minimum from a search about one site. It needn't be the lowest there, nor its charge the stable one. The cell has one defect for about 100 O, and a uniform background cancels any charge. Its O are matched to the perfect film's by the least movement, which also names any vacant site, and a distance from the defect is from the nearest of that site and its H. The O K edge is the absorption of X-rays by one O's 1s electron, in the dipole approximation, as the mean of three polarisations. The cell is made self-consistent, without spin, with a whole 1s electron or half of one taken from that O and from the cell, in the meta-GGA r²SCAN or LAK. With that density held, the empty levels are found at four special k-points. A line's energy is its level, plus the cost in total energy of the whole hole in the same functional, plus one constant for each method, which puts crystalline ZnO's highest peak at 537.6 eV, the median of seven published spectra, which span 1.1 eV. Lines are Gaussians, 1 eV wide at half height, and there are no vibrations or excitations of a second electron. Everything is for 528 to 548 eV. The edge is where the cross-section first reaches 0.25 Mb, the mean energy is weighted by it, and a peak is a maximum that stands out by 3% of the highest. An initial-state shift is the depth of r²SCAN's 1s level with no hole, less the mean in the perfect cell. For that, the levels of the half of the atoms that lie furthest from the defect are aligned with the perfect cell's. The O is the hydroxyl's, or at a vacancy the one within 4 Å whose level the vacancy changes most, up or down. It's compared with the O at the same site of the perfect film. A film's spectrum would be the mean over all its O. The initial-state shifts aren't corrected for the charged defect's periodic images or background. In, Ga and Zn count as bonded to O within 2.65, 2.35 and 2.5 Å, and to H within 2.45, 2.2 and 2.25, and H to O within 1.3.", "film's_making": "The film is modelled by 8 cubic, periodic and stoichiometric cells of 171 atoms, with no surface and no hydrogen of their own. A learned potential cooled each from a melt, at 10 K/ps from 1,900 to 700 K, at no pressure. r²SCAN relaxed the cells to zero pressure, though a cube keeps a shear stress of about 1 GPa, and aged them: it put a vacancy (neutral, and +2) or a proton at each O, or a hydride beside each metal atom, relaxed, undid that and relaxed again, and kept any form that was over 0.04 eV lower with no O–O or metal–metal bond. A wider search can still find lower ones. A sputtered or ALD film isn't made so, and its structure may differ.", "known_errors": "At three sites in r²SCAN with a whole hole, a 3×3×3 mesh in place of the four k-points changed the cross-section by 1% on average, and moved the edge and peaks by at most 0.1 eV, though a faint peak can come or go. No larger cell was tried, and no second code has repeated a spectrum.", "lab_check": "Six measured peaks of crystalline β-Ga₂O₃, In₂O₃ and Mg(OH)₂ were compared with our nearest ones. On the scale that we had fixed beforehand, from the highest peaks of ZnO and MgO, r²SCAN's with a whole hole were 1.0 eV off on average, or 30% of the peaks' spacing, which misses our bar of 15%. That matched different peaks of MgO, so after seeing the spectra we set the scale here on ZnO alone. On it the miss is 0.5 eV (15%) with a whole hole in either functional, which is no fresh test. Half a hole does as well on the oxides, but gives no separate first peak in the hydroxide. The heights weren't checked, and we found no measured spectrum of a film like these or of a defect.", "series": "O K edges: oxygen vacancies in amorphous In–Ga–Zn oxide (In:Ga:Zn = 2:1:1)", "cell": {"name": "cell 8, site 152", "atoms_with_no_defect": "In36 Ga18 Zn18 O99", "side_Å": 12.94, "film's_density_g/cm³": 6.1}, "charge": "+2", "metals_about_the_vacant_site_in_the_perfect_film": "In3Zn", "atoms_within_4_Å_of_the_defect_or_described_below,_by_their_numbers_in_this_cell,_xyz_in_Å": "the vacant site: 0.00 0.00 0.00; In 8: -0.87 1.63 1.15; O 154: 0.61 -2.18 -0.28; O 107: 0.18 0.35 2.39; In 19: 1.93 -0.73 -1.26; In 33: 0.87 -1.52 1.70; O 159: 0.39 -0.49 -2.55; O 165: -2.42 -0.93 -0.45; O 153: 2.56 -0.34 0.82; O 97: 1.11 2.53 0.37; Zn 61: -1.28 -2.52 -0.73; O 157: -1.26 -2.01 2.27; Ga 48: -0.06 1.12 -3.27; O 104: -2.27 2.63 -0.08; O 123: -1.85 1.18 -2.76; In 34: 2.88 1.66 1.19; O 81: -2.72 0.95 2.07; Ga 50: -3.04 0.09 -1.88; O 125: 2.93 0.94 -1.95; In 12: -3.14 -1.17 1.69; O 75: 0.40 2.74 -2.60; Zn 56: -1.53 3.04 -1.97", "about_this_form": ["The film doesn't go back once this defect is undone, so its changes include a lasting rearrangement."], "O": "atom 154", "is": "the most changed O within 4 Å", "neighbours_(and_how_many_O_each_metal_has)": "Zn at 1.98 Å (4 O), In at 2.11 Å (6 O), In at 2.18 Å (6 O), In at 2.19 Å (5 O)", "from_the_defect_Å": 2.28, "in_the_perfect_film": "Zn at 1.98 Å (5 O), In at 2.07 Å (6 O), In at 2.15 Å (7 O), In at 2.28 Å (6 O)", "moved_from_there_Å": 0.27, "initial-state_shift_in_r²SCAN_eV": 0.24, "of_which_the_change_from_the_perfect_film_eV": 0.63, "absorption_in_the_perfect_film": {"cross-section_in_Mb_at_every_0.5_eV_from_528_eV": {"r²SCAN, whole hole": "0.00 0.00 0.00 0.00 0.01 0.02 0.06 0.13 0.24 0.47 0.80 1.06 1.14 0.94 0.81 0.69 0.51 0.47 0.51 0.59 0.76 0.83 0.78 0.76 0.68 0.58 0.52 0.48 0.46 0.44 0.41 0.37 0.33 0.31 0.31 0.30 0.29 0.31 0.33 0.34 0.35", "r²SCAN, half a hole": "0.00 0.00 0.00 0.01 0.02 0.05 0.10 0.17 0.29 0.49 0.74 1.08 1.15 1.01 0.95 0.76 0.59 0.55 0.58 0.74 0.91 0.97 0.95 0.88 0.79 0.73 0.70 0.66 0.63 0.58 0.51 0.44 0.40 0.38 0.36 0.35 0.37 0.38 0.39 0.39 0.39", "LAK, whole hole": "0.00 0.00 0.00 0.00 0.01 0.02 0.06 0.13 0.24 0.47 0.78 1.04 1.14 0.95 0.80 0.65 0.47 0.44 0.49 0.57 0.72 0.79 0.75 0.73 0.65 0.56 0.50 0.47 0.46 0.44 0.41 0.37 0.32 0.30 0.30 0.29 0.29 0.31 0.33 0.34 0.34"}, "peaks_in_eV_(and_Mb)": {"r²SCAN, whole hole": "533.9 (1.15), 538.4 (0.83)", "r²SCAN, half a hole": "533.8 (1.18), 538.5 (0.98)", "LAK, whole hole": "533.9 (1.15), 538.4 (0.79)"}, "edge_eV": {"r²SCAN, whole hole": 532.02, "r²SCAN, half a hole": 531.86, "LAK, whole hole": 532.03}, "mean_energy_eV": {"r²SCAN, whole hole": 538.5, "r²SCAN, half a hole": 538.7, "LAK, whole hole": 538.49}}, "absorption_with_the_defect": {"cross-section_in_Mb_at_every_0.5_eV_from_528_eV": {"r²SCAN, whole hole": "0.00 0.00 0.00 0.00 0.00 0.01 0.05 0.13 0.25 0.44 0.77 1.13 1.22 0.94 0.66 0.59 0.58 0.54 0.51 0.56 0.71 0.91 1.02 0.92 0.76 0.62 0.55 0.52 0.47 0.40 0.34 0.30 0.28 0.26 0.24 0.26 0.28 0.26 0.24 0.26 0.30", "r²SCAN, half a hole": "0.00 0.00 0.00 0.00 0.01 0.04 0.10 0.18 0.27 0.44 0.71 1.10 1.30 1.08 0.84 0.69 0.60 0.54 0.55 0.63 0.80 1.01 1.17 1.20 1.00 0.83 0.76 0.72 0.64 0.53 0.45 0.40 0.35 0.30 0.31 0.33 0.31 0.28 0.28 0.31 0.34", "LAK, whole hole": "0.00 0.00 0.00 0.00 0.00 0.02 0.06 0.14 0.26 0.44 0.76 1.11 1.18 0.91 0.65 0.60 0.58 0.54 0.50 0.54 0.67 0.85 0.96 0.88 0.73 0.59 0.53 0.51 0.46 0.39 0.33 0.29 0.28 0.27 0.24 0.26 0.28 0.26 0.24 0.26 0.30"}, "peaks_in_eV_(and_Mb)": {"r²SCAN, whole hole": "533.8 (1.24), 539.0 (1.02)", "r²SCAN, half a hole": "533.9 (1.30), 539.3 (1.22)", "LAK, whole hole": "533.8 (1.20), 539.0 (0.96)"}, "edge_eV": {"r²SCAN, whole hole": 532.0, "r²SCAN, half a hole": 531.92, "LAK, whole hole": 531.97}, "mean_energy_eV": {"r²SCAN, whole hole": 538.31, "r²SCAN, half a hole": 538.56, "LAK, whole hole": 538.3}}, "change_from_the_perfect_film_eV": {"edge": {"r²SCAN, whole hole": -0.02, "r²SCAN, half a hole": 0.05, "LAK, whole hole": -0.06}, "mean energy": {"r²SCAN, whole hole": -0.19, "r²SCAN, half a hole": -0.14, "LAK, whole hole": -0.2}}, "run_times": ["r²SCAN ground state, with core levels and field gradients, in VASP, 2 runs (170 to 171 atoms): 706 to 1,074 s each on 16 vCPUs (AMD EPYC, Intel Xeon).", "r²SCAN single point with a core hole, and its absorption at that density, in VASP, 2 runs (170 to 171 atoms): 2,222 to 2,279 s each on 16 vCPUs (AMD EPYC).", "r²SCAN single point with half a core hole, and its absorption at that density, in VASP, 2 runs (170 to 171 atoms): 2,621 to 2,794 s each on 16 vCPUs (AMD EPYC, Intel Xeon).", "LAK single point with a core hole, and its absorption at that density, in VASP, 2 runs (170 to 171 atoms): 1,692 to 3,843 s each on 16 vCPUs (AMD EPYC).", "LAK ground state, with core levels and field gradients, in VASP, 2 runs (170 to 171 atoms): 758 to 1,033 s each on 16 vCPUs (AMD EPYC)."]}